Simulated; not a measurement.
{"formula": "C15H18FeLiN", "space_group": "P-1", "property": "electric field gradients and quadrupole couplings", "method": {"name": "r²SCAN+rVV10", "program": "dft", "known_error": "In our tests on 74 crystals, 83 quadrupole couplings of various elements lay typically 10% from the measured ones, and within 25% four times in five, though small ones can be far off."}, "notes": ["The gradients are for atoms at rest. Vzz is the tensor's principal value of largest size. A coupling is the size of eQVzz/h, for the isotope's tabulated quadrupole moment Q (Stone, IAEA, INDC(NDS)-0833, 2021). A site's number counts its element's sites in the structure's order.", "Our tests had no ²H, and no ¹⁴N in a molecule. Where water or a CH₃, NH₃ or NH₄ group turns, a measured coupling is an average, and can be far smaller.", "The remaining notes are on the crystal's structure and ground state.", "In a crystal of molecules, the gap in r²SCAN+rVV10 was typically 35 to 45% narrower than by G₀W₀ in our tests."], "caution": "Some of these results are doubtful; see the notes after them.", "values": {"sites": {"Li": {"Vzz_1e21_V_per_m2": 0.32, "asymmetry": 0.49, "isotope": "7Li", "quadrupole_coupling_size_MHz": 0.311, "highest_NQR_line_MHz": 0.162}, "Fe": {"Vzz_1e21_V_per_m2": 10.9, "asymmetry": 0.25}, "C1": {"Vzz_1e21_V_per_m2": 2.07, "asymmetry": 0.47}, "C2": {"Vzz_1e21_V_per_m2": 2.5, "asymmetry": 0.23}, "C3": {"Vzz_1e21_V_per_m2": -4.79, "asymmetry": 0.81}, "C4": {"Vzz_1e21_V_per_m2": 2.3, "asymmetry": 0.17}, "C5": {"Vzz_1e21_V_per_m2": 1.79, "asymmetry": 0.23}, "C6": {"Vzz_1e21_V_per_m2": 1.53, "asymmetry": 0.65}, "C7": {"Vzz_1e21_V_per_m2": 1.74, "asymmetry": 0.1}, "C8": {"Vzz_1e21_V_per_m2": 2.24, "asymmetry": 0.06}, "C9": {"Vzz_1e21_V_per_m2": 1.59, "asymmetry": 0.13}, "C10": {"Vzz_1e21_V_per_m2": 0.69, "asymmetry": 0.74}, "C11": {"Vzz_1e21_V_per_m2": -0.75, "asymmetry": 0.91}, "C12": {"Vzz_1e21_V_per_m2": 1.59, "asymmetry": 0.27}, "C13": {"Vzz_1e21_V_per_m2": 1.18, "asymmetry": 0.08}, "C14": {"Vzz_1e21_V_per_m2": 1.59, "asymmetry": 0.22}, "C15": {"Vzz_1e21_V_per_m2": 1.6, "asymmetry": 0.21}, "N": {"Vzz_1e21_V_per_m2": -10.4, "asymmetry": 0.03, "Vzz_axis": "at 71° to its shortest bond (to C)", "isotope": "14N", "quadrupole_coupling_size_MHz": 5.15, "highest_NQR_line_MHz": 3.9}, "H1": {"Vzz_1e21_V_per_m2": 2.8, "asymmetry": 0.06, "isotope": "2H", "quadrupole_coupling_size_MHz": 0.193, "highest_NQR_line_MHz": 0.148}, "H2": {"Vzz_1e21_V_per_m2": 2.65, "asymmetry": 0.06, "isotope": "2H", "quadrupole_coupling_size_MHz": 0.183, "highest_NQR_line_MHz": 0.14}, "H3": {"Vzz_1e21_V_per_m2": 2.98, "asymmetry": 0.06, "isotope": "2H", "quadrupole_coupling_size_MHz": 0.206, "highest_NQR_line_MHz": 0.158}, "H4": {"Vzz_1e21_V_per_m2": 2.75, "asymmetry": 0.05, "isotope": "2H", "quadrupole_coupling_size_MHz": 0.19, "highest_NQR_line_MHz": 0.145}, "H5": {"Vzz_1e21_V_per_m2": 2.74, "asymmetry": 0.07, "isotope": "2H", "quadrupole_coupling_size_MHz": 0.189, "highest_NQR_line_MHz": 0.145}, "H6": {"Vzz_1e21_V_per_m2": 3.0, "asymmetry": 0.06, "isotope": "2H", "quadrupole_coupling_size_MHz": 0.208, "highest_NQR_line_MHz": 0.159}, "H7": {"Vzz_1e21_V_per_m2": 2.82, "asymmetry": 0.05, "isotope": "2H", "quadrupole_coupling_size_MHz": 0.195, "highest_NQR_line_MHz": 0.148}, "H8": {"Vzz_1e21_V_per_m2": 2.63, "asymmetry": 0.05, "isotope": "2H", "quadrupole_coupling_size_MHz": 0.182, "highest_NQR_line_MHz": 0.139}, "H9": {"Vzz_1e21_V_per_m2": 3.0, "asymmetry": 0.07, "isotope": "2H", "quadrupole_coupling_size_MHz": 0.208, "highest_NQR_line_MHz": 0.159}, "H10": {"Vzz_1e21_V_per_m2": 2.59, "asymmetry": 0.03, "isotope": "2H", "quadrupole_coupling_size_MHz": 0.179, "highest_NQR_line_MHz": 0.136}, "H11": {"Vzz_1e21_V_per_m2": 2.52, "asymmetry": 0.03, "isotope": "2H", "quadrupole_coupling_size_MHz": 0.174, "highest_NQR_line_MHz": 0.132}, "H12": {"Vzz_1e21_V_per_m2": 2.65, "asymmetry": 0.02, "isotope": "2H", "quadrupole_coupling_size_MHz": 0.183, "highest_NQR_line_MHz": 0.139}, "H13": {"Vzz_1e21_V_per_m2": 2.98, "asymmetry": 0.06, "isotope": "2H", "quadrupole_coupling_size_MHz": 0.206, "highest_NQR_line_MHz": 0.158}, "H14": {"Vzz_1e21_V_per_m2": 3.01, "asymmetry": 0.07, "isotope": "2H", "quadrupole_coupling_size_MHz": 0.208, "highest_NQR_line_MHz": 0.159}, "H15": {"Vzz_1e21_V_per_m2": 2.73, "asymmetry": 0.04, "isotope": "2H", "quadrupole_coupling_size_MHz": 0.188, "highest_NQR_line_MHz": 0.143}, "H16": {"Vzz_1e21_V_per_m2": 2.91, "asymmetry": 0.04, "isotope": "2H", "quadrupole_coupling_size_MHz": 0.201, "highest_NQR_line_MHz": 0.153}, "H17": {"Vzz_1e21_V_per_m2": 2.73, "asymmetry": 0.04, "isotope": "2H", "quadrupole_coupling_size_MHz": 0.189, "highest_NQR_line_MHz": 0.143}, "H18": {"Vzz_1e21_V_per_m2": 3.01, "asymmetry": 0.06, "isotope": "2H", "quadrupole_coupling_size_MHz": 0.208, "highest_NQR_line_MHz": 0.159}}}, "structure": {"cell": {"a": 7.289, "b": 9.165, "c": 9.719, "alpha": 95.27, "beta": 109.15, "gamma": 101.38}, "sites": [["Li", "2i", 0.064, 0.1141, 0.464], ["Fe", "2i", 0.3115, 0.2624, 0.7478], ["C", "2i", 0.0198, 0.2491, 0.727], ["C", "2i", 0.0409, 0.2142, 0.1857], ["C", "2i", 0.0371, 0.1037, 0.6708], ["C", "2i", 0.1225, 0.6506, 0.6908], ["C", "2i", 0.1507, 0.3003, 0.8773], ["C", "2i", 0.1875, 0.0675, 0.7944], ["C", "2i", 0.2539, 0.1853, 0.9204], ["C", "2i", 0.2591, 0.924, 0.7851], ["C", "2i", 0.3883, 0.6629, 0.1672], ["C", "2i", 0.3991, 0.9227, 0.6959], ["C", "2i", 0.4129, 0.9471, 0.2505], ["C", "2i", 0.4124, 0.3932, 0.6152], ["C", "2i", 0.4298, 0.2411, 0.5873], ["C", "2i", 0.4506, 0.7957, 0.2767], ["C", "2i", 0.4745, 0.5477, 0.2326], ["N", "2i", 0.0768, 0.7967, 0.7172], ["H", "2i", -0.0161, 0.5626, 0.6555], ["H", "2i", 0.0413, 0.7571, 0.9211], ["H", "2i", 0.0788, 0.6869, 0.3354], ["H", "2i", 0.0781, 0.1071, 0.164], ["H", "2i", 0.1787, 0.3026, 0.2384], ["H", "2i", 0.1695, 0.4058, 0.946], ["H", "2i", 0.1853, 0.6459, 0.6037], ["H", "2i", 0.2267, 0.624, 0.7908], ["H", "2i", 0.2998, 0.6554, 0.0521], ["H", "2i", 0.313, 0.9208, 0.5791], ["H", "2i", 0.3413, 0.9072, 0.8981], ["H", "2i", 0.3101, 0.9722, 0.305], ["H", "2i", 0.3677, 0.1895, 0.0266], ["H", "2i", 0.3318, 0.4531, 0.5344], ["H", "2i", 0.3326, 0.9411, 0.1322], ["H", "2i", 0.3693, 0.1669, 0.481], ["H", "2i", 0.4486, 0.8174, 0.7009], ["H", "2i", 0.46, 0.4368, 0.1756]], "relaxed_in": "r²SCAN+rVV10", "starting_structure": "a measured one from the Crystallography Open Database"}, "ground_state": {"method": "r²SCAN+rVV10", "program": "dft", "energy_above_hull_meV_per_atom": 184, "magnetic_order": "none"}, "notes_on_the_results": {"notes": ["By Löwdin's projections, N's p orbital along the axis of Vzz holds 1.68 electrons, and the two across it 1.14 each on average. These counts move charge from anions to cations, so they compare only between sites with like neighbours, and to about 0.03 electron. In our tests such counts followed large changes of a gradient, but not always those of about 10%.", "Where the asymmetry is near 1, Vzz's sign and axis say little.", "The remaining notes are on the crystal's structure and ground state.", "Its volume ends 6% smaller than in the measured structure from which it began. The calculation leaves out thermal and zero-point expansion."]}, "run_times": {"this_property": ["r²SCAN+rVV10 single point with electric field gradients (72 atoms, 80 k-points): 22 s on 16 vCPUs (AMD EPYC).", "r²SCAN+rVV10 single point (72 atoms, 80 k-points): 39 s on 16 vCPUs (AMD EPYC).", "Together these used 16 vCPU-minutes."]}}